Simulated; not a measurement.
{"formula": "RhAs2", "space_group": "P2_1/c", "property": "point defect", "of": {"defect": "O on As's site", "site": ["As", "4e", 0.1614, 0.1291, 0.8182]}, "method": {"name": "HSE06 supercell at one k-point, with the atoms held where r²SCAN left them after a search in PBEsol, and corrected for its size", "program": "VASP 6.6.1, with our DFT code for the band gap and the permittivities, and pydefect 0.10.1 for the correction", "known_error": "Twenty donors' levels were 0.13 eV from measured ones on average, but the eight deeper than 0.1 eV were 0.3 off and the worst 1.2."}, "notes": ["Only the nearest neighbours are listed, so longer bonds may be left out."], "caution": "Some of these results are doubtful; see the notes after them.", "values": {"host_band_gap_eV": 0.72, "stable_charges": [1, -1], "further_charges_may_be_stable": true, "transition_levels": [{"charges": "+1/-1", "above_valence_band_eV": 0.17, "below_conduction_band_eV": 0.55}]}, "structure": {"cell": {"a": 6.092, "b": 6.106, "c": 6.178, "beta": 114.17}, "sites": [["Rh", "4e", 0.2278, 0.0009, 0.2114], ["As", "4e", 0.1614, 0.1291, 0.8182], ["As", "4e", 0.3434, 0.6274, 0.1311]], "relaxed_in": "r²SCAN", "starting_structure": "a calculated one from the Materials Project"}, "ground_state": {"method": "r²SCAN", "program": "our DFT code", "energy_above_hull_meV_per_atom": 0, "magnetic_order": "none"}, "notes_on_the_results": {"notes": ["Charges from +1 to −1 were calculated, in a supercell of 72 atoms whose images lie 11.3 Å apart. There, at one mean-value k-point, away from Γ, VASP relaxed ten defect structures with PBEsol, and then, with r²SCAN, the best at each charge that the defect held. A relaxation stops, often at its first step in the second functional, once it is predicted to gain under 4 meV more in the first or 8 meV in the second, and that gain is counted. One that runs out of steps may have up to 50 meV left. The size correction (after Kumagai and Oba) uses a static permittivity of 28 to 30 by axis, from our DFT code's perturbation theory with r²SCAN. That functional gives this crystal a direct gap of only 0.54 eV, so the permittivity is a rough one, from a coarse k-mesh that avoids the points of high symmetry. Of two sites it is on the one that is lowest at a charge of +1, by 0.05 eV in PBEsol. Its other charges were started only there, and on another site its levels may differ.", "VASP then ran HSE06 on three of the defect's structures and on the perfect cell, with the atoms held. Those are the states that were stable in r²SCAN or might become so, and the hybrid hasn't tested any other charge. The valence-band top is the perfect cell's highest level, moved by r²SCAN's step from its k-point to the true top, and the gap of 0.7 eV is HSE06's by our DFT code.", "As the Fermi level rises through the gap, the defect's charge goes from +1 to −1. (+1/−1) lies 0.17 eV above the valence-band top and 0.55 eV below the conduction-band bottom. It takes more than one electron at once, but there the charge 0 lies 0.04 eV higher, so near that a negative U isn't shown.", "Counting from the valence-band top, the study from r²SCAN's energies, in the same gap, has (+1/−1) at 0.27 eV.", "At a charge of +1, it has 1 As at 1.96 Å and 2 Rh at 2.25 to 2.28 Å, where As had 3 Rh at 2.43 Å and 1 As at 2.46 Å (of which 1 Rh is now 2.69 Å away), and lies 0.3 Å off the site. At a charge of −1, it has 1 As at 1.82 Å and 1 Rh at 2.31 Å, where As had 3 Rh at 2.43 Å and 1 As at 2.46 Å (of which 2 Rh are now 2.80 to 2.84 Å away), and lies 0.4 Å off the site.", "The remaining notes are on the crystal's structure and ground state.", "An estimate puts this formula's other structure higher. It rests on a stored DFT result in ABINIT's r²SCAN, shifted by a fit to the scale of our DFT code's r²SCAN. Only the shift depends on a structure that a learned potential relaxed.", "In r²SCAN, a gap as narrow as this crystal's is often half the real one, or less."]}, "run_times": {"this_property": ["Our DFT code, r²SCAN single point (12 atoms, 48 k-points): 6 s on 4 vCPUs (AMD EPYC).", "Our DFT code, HSE06 single point with band energies (12 atoms, 72 k-points, bands at 7 k-points): 2.9 min on 16 vCPUs (AMD EPYC).", "Our DFT code, r²SCAN single point with band energies (12 atoms, 96 k-points, bands at 4 k-points): 9 s on 4 vCPUs (AMD EPYC).", "Our DFT code, r²SCAN DFPT permittivity and Born charges with their ground state (12 atoms, 40 k-points): 3.3 min on 16 vCPUs (AMD EPYC).", "Our DFT code, r²SCAN DFPT Γ-point phonons with their ground state (12 atoms, 40 k-points): 11 min on 16 vCPUs (AMD EPYC).", "pydefect, finite-size charge corrections, 11 runs: 2 to 4 s each on 4 vCPUs, summing to 34 s.", "Its runs, timed or not, include those on the perfect crystal, and the semilocal search for the defect's structures."]}}